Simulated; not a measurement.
{"formula": "Cs3SrPu2Br9", "space_group": "P-3m1", "property": "orbital make-up of the electronic states", "method": {"name": "r²SCAN+U (U = 1 eV on Pu), with Löwdin's projections of the states", "program": "dft", "known_error": "We haven't tested it with a U on an f shell, and without a U another choice of orbitals often changes a share by 10 to 60% of itself, and typically moves a centre by 0.1 eV, or by 0.3 for an early metal's d and 0.7 for a metal's p."}, "notes": ["The DFT code projects the states on free atoms' orbitals, made orthogonal by Löwdin's method, and our own script averages over energy, so counts and shares are approximate.", "A shell's centre is the mean energy of the middle 80% of its filled states, over all its element's atoms, and its marks are the means around their 10% and 90% points. Its count includes its share of the bonds, so a formally empty shell has one too.", "Energies are from the valence-band top, and states are counted down to −12 eV, or −17 for Cs 5p, Pu 6d and Br 4p. A shell may have gaps between its marks, so its centre is a mean and needn't be a level. Weight in a distant band can pull a mark far out, and the centre too.", "The U lowers the filled states of the shell that it acts on and raises the empty ones, so these figures depend on its size.", "In reality the 5f states of Pu are much changed by spin–orbit coupling and by correlation, which are left out, so their figures are only a rough guide.", "The shares of the highest filled and the lowest empty state are means over any states that are degenerate with them. Those within 0.3 eV can differ, since a flatter band nearby can outweigh that state.", "The empty d shell of Sr is projected on for the shares, and not for the counts.", "The empty d shell of Cs isn't projected on, so the other atoms' shares take in part of that weight.", "The d shells of Sr and Pu are wide enough to take in part of the neighbours' states, so their weight in the filled states can be too high.", "These states are calculated without spin–orbit coupling, which would split Br 4p and Cs 5p.", "The remaining notes are on the crystal's structure and ground state.", "In our tests, r²SCAN+U put plutonium's dihalides, Pu₂Cl₅ and Pu₂Br₅ 40 to 110 meV per atom below mixtures of the metal and the trihalide. That is doubtful, since a study of the phase diagram of Pu and PuCl₃ found no lower chloride (Los Alamos report LADC-5728).", "The ground state's two gaps alone don't show whether spin–orbit coupling has inverted the bands.", "With spin–orbit coupling a gap in r²SCAN+U is usually too narrow, unless the bands are inverted, so it needn't be nearer the real one than the gap without.", "r²SCAN+U can choose the wrong magnetic order, or give one to a crystal that really has none."], "caution": "Some of these results are doubtful; see the notes after them.", "values": {"filled_shells": {"Cs 5p": {"electrons_per_atom": 6.0, "centre_eV": -11.14, "lower_mark_eV": -11.2, "upper_mark_eV": -11.1}, "Pu 6d": {"electrons_per_atom": 1.1, "centre_eV": -5.55, "lower_mark_eV": -6.5, "upper_mark_eV": -5.0}, "Pu 5f": {"electrons_per_atom": 6.0, "centre_eV": -0.44, "lower_mark_eV": -1.1, "upper_mark_eV": -0.1}, "Br 4p": {"electrons_per_atom": 5.5, "centre_eV": -5.17, "lower_mark_eV": -5.9, "upper_mark_eV": -4.6}}, "shares_within_0.3_eV_of_the_valence_band_top_percent": {"Pu 5f": 97, "Br 4p": 1, "the rest": 1}, "shares_within_0.3_eV_of_the_conduction_band_bottom_percent": {"Pu 6d": 2, "Br 4p": 2, "the rest": 95}, "shares_of_the_highest_filled_state_percent": {"Pu 5f": 94, "Br 4p": 4, "Pu 6d": 1, "the rest": 1}, "shares_of_the_lowest_empty_state_percent": {"the rest": 100}, "other_spins_edge_below_the_valence_band_top_eV": 4.35, "other_spins_edge_above_the_conduction_band_bottom_eV": 0.15, "top_and_bottom_have_opposite_spins": false}, "structure": {"cell": {"a": 8.437, "c": 10.28}, "sites": [["Cs", "1a", 0, 0, 0], ["Cs", "2d", "1/3", "2/3", 0.3279], ["Sr", "1b", 0, 0, 0.5], ["Pu", "2d", "1/3", "2/3", 0.8336], ["Br", "3e", 0.5, 0, 0], ["Br", "6i", 0.166, 0.834, 0.6687]], "relaxed_in": "r²SCAN+U (U = 1 eV on Pu)", "starting_structure": "a calculated one from the Alexandria database"}, "ground_state": {"method": "r²SCAN+U", "program": "dft", "energy_above_hull_meV_per_atom": 11, "magnetic_order": "ferromagnetic", "kind_of_order_is_decided_in_this_method": false}, "notes_on_the_results": {"notes": ["The highest energy at which Cs 5p holds most of the states is −11.04 eV, and the next band begins 4.20 eV above that.", "The rest of the states lies in shells that aren't named, such as most elements' outer s, or in no orbital, as between the atoms. At the conduction-band bottom it is so large that the named shells are a poor description. Most metals' empty p shells aren't projected on, so their neighbours' counts and shares take in part of that weight.", "The remaining notes are on the crystal's structure and ground state.", "The lowest calculated mixture of competing phases rests on the fitted energy of Pu, with which that metal's compounds can be off by 1 eV for each of its atoms. Alloys and other metal-rich compounds of Pu are left out in r²SCAN+U, and one of them might lower the mixture.", "The ground state's moments on plutonium are the spins alone, without the orbital moments that spin–orbit coupling brings. The real moments on plutonium, and their order, may be quite different, or they may vanish.", "The magnetic order is undecided, since the lowest states are too close to rank with confidence.", "The gap depends on the order: in r²SCAN+U and on the same k-points, another state, with opposed spins and no net moment, has a gap that is 0.09 eV wider.", "The electrons with a U may settle in several states, and this is the lowest that a search found in this cell."]}, "run_times": {"this_property": ["r²SCAN+U single point with density of states, 2 runs (15 atoms, 48 k-points, 384-point k-mesh for the density of states, spin-polarised): 64 to 71 s each on 16 vCPUs (Intel Xeon).", "Of these, the runs added for the analysis of the shells (methods run: r²SCAN+U) used 19 vCPU-minutes.", "Of these, the runs added for the analysis of the band edges (methods run: r²SCAN+U) used 17 vCPU-minutes.", "A calculation may also rest on runs that weren't added for it."]}}